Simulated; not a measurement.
{"formula": "Ba2SrGe2", "space_group": "C2/c", "property": "orbital make-up of the electronic states", "method": {"name": "r²SCAN, with Löwdin's projections of the states", "program": "our DFT code", "known_error": "In our tests on 61 crystals, our DFT code and VASP agreed within 0.05 eV on a centre and 1 point on a share nine times in ten, but another choice of orbitals often changes a share by 10 to 60% of itself, and typically moves a centre by 0.1 eV, or by 0.3 for an early metal's d and 0.7 for a metal's p."}, "notes": ["Our DFT code projects the states on free atoms' orbitals, made orthogonal by Löwdin's method, and our own script averages over energy, so counts and shares are approximate.", "A shell's centre is the mean energy of the middle 80% of its filled states, over all its element's atoms, and its marks are the means around their 10% and 90% points. Its count includes its share of the bonds, so a formally empty shell has one too.", "Energies are from the Fermi level, and states are counted down to −17 eV. A shell may have gaps between its marks, so its centre is a mean and needn't be a level. Weight in a distant band can pull a mark far out, and the centre too.", "Densities of states are of both spins, and are converged to about 5%, except beside narrow peaks and in dips. Those at the Fermi level are averaged over about 0.1 eV, so beside a steep edge they take in its tail.", "The rest of the states lies in shells that aren't named, such as most elements' outer s, or in no orbital, as between the atoms. Most metals' empty p shells aren't projected on, so their neighbours' counts and shares take in part of that weight.", "The empty d shells of Ba and Sr are projected on for the shares, and not for the counts.", "The d shells of Ba and Sr are wide enough to take in part of the neighbours' states, so their weight at the Fermi level can be too high.", "These states are calculated without spin–orbit coupling, which would split Ba 5p."], "caution": "The crystal's structure or ground state is in some doubt; see the notes after the results.", "structure": {"cell": {"a": 12.348, "b": 7.148, "c": 8.596, "beta": 100.92}, "sites": [["Ba", "8f", 0.1573, 0.1209, 0.1472], ["Sr", "4e", 0, 0.5611, 0.25], ["Ge", "8f", 0.1574, 0.3271, 0.5167]], "relaxed_in": "r²SCAN", "starting_structure": "a calculated one from the Alexandria database"}, "values": {"filled_shells": {"Ba 5p": {"electrons_per_atom": 6.0, "centre_eV": -14.15, "lower_mark_eV": -14.4, "upper_mark_eV": -14.0}, "Ge 4s": {"electrons_per_atom": 1.7, "centre_eV": -7.56, "lower_mark_eV": -8.8, "upper_mark_eV": -5.9}, "Ge 4p": {"electrons_per_atom": 3.9, "centre_eV": -1.34, "lower_mark_eV": -3.6, "upper_mark_eV": -0.4}}, "states_at_the_fermi_level_per_eV_per_atom": 0.075, "mean_states_per_eV_per_atom_in_ranges_from_the_fermi_level": {"−1.5 to 0 eV": 0.8, "−0.3 to 0 eV": 0.57, "0 to 0.3 eV": 0.097, "0 to 1.5 eV": 0.65}, "shares_at_the_fermi_level_percent": {"Ge 4p": 40, "Ba 5d": 28, "Sr 4d": 17, "Ge 4s": 2, "the rest": 13}, "states_at_the_fermi_level_per_eV_per_atom_of_its_element": {"Ba 5d": 0.052, "Sr 4d": 0.062, "Ge 4s": 0.004, "Ge 4p": 0.075}}, "ground_state": {"method": "r²SCAN", "program": "our DFT code", "energy_above_hull_meV_per_atom": 65, "magnetic_order": "none"}, "notes_on_the_results": {"notes": ["Within 1.5 eV of the Fermi level the density of states, per eV and atom and averaged over about 0.1 eV, is highest (1.39) at −0.60 eV. It stays above half of that from −0.78 to −0.18 eV. Within 1.5 eV of the Fermi level it is lowest (0.063) at +0.05 eV.", "The remaining notes are on the crystal's structure and ground state.", "The ground state's bands, in r²SCAN, touch or overlap only slightly, and that functional can close a real gap."]}, "run_times": {"this_property": ["Our DFT code, r²SCAN single point with density of states, 2 runs (10 atoms, 180 k-points, 968-point k-mesh for the density of states): 47 to 83 s each on 16 vCPUs (AMD EPYC).", "Of these, the runs added for the analysis of the shells (methods run: r²SCAN) used 13 vCPU-minutes.", "Of these, the runs added for the analysis of the Fermi level (methods run: r²SCAN) used 22 vCPU-minutes.", "A calculation may also rest on runs that weren't added for it."]}}